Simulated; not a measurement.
{"formula": "Co2Si", "space_group": "Pnma", "property": "a calculation that gave no result", "of": {"calculation": "a search for hops in a learned potential", "settings": {"ion": "Co", "by": "vacancy"}}, "method": {"name": "a search for hops in a learned potential, for the crystal as relaxed in r²SCAN", "program": "UPET 0.3.1, and the DFT code"}, "notes": ["The remaining notes are on the crystal's structure and ground state.", "r²SCAN puts the magnetic metals Cr, Fe and Co too low in energy beside many of their compounds, so one that has been made can seem unstable, most of all where that element is among its competing phases.", "r²SCAN can give a metal moments that are too large, or that the real one lacks, and can choose the wrong order."], "caution": "The crystal's structure or ground state is in some doubt; see the notes after the results.", "structure": {"cell": {"a": 4.853, "b": 3.705, "c": 6.966}, "sites": [["Co", "4c", 0.0353, 0.25, 0.2211], ["Co", "4c", 0.1726, 0.25, 0.5633], ["Si", "4c", 0.201, 0.25, 0.8961]], "relaxed_in": "r²SCAN", "starting_structure": "a measured one from the Crystallography Open Database"}, "ground_state": {"method": "r²SCAN", "program": "dft", "energy_above_hull_meV_per_atom": 4, "magnetic_order": "ferromagnetic"}, "notes_on_the_results": {"notes": ["No barrier is given for Co by vacancies, since the lowest path that was found between Co's own sites needs a hop of 2.58 Å, while Si's lie 2.27 Å from them, so that a cycle of jumps through those, which isn't tried, may be lower. So DFT had no sound path to calculate. The search ran in the learned potential PET-OMat, in a supercell of 48 atoms that repeats every 8.5 Å, with the crystal's lattice held. The vacancy and its saddles were then relaxed again in a cell of 288 atoms (14.8 Å), whose energies are given. The vacancy is lowest at Co2. It is 0.24 eV higher at Co1. Energies are counted from the vacancy's lowest form. The vacancy's lowest hops are one from Co2 to Co1, of 2.58 Å, with its saddle at 1.49 eV; one from Co2 to Co1, of 2.48 Å in the ac plane, at 1.73 eV; one from Co1 to Co1, of 2.46 Å in the ac plane, at 1.94 eV; one from Co2 to Co1, of 2.59 Å, at 1.95 eV; one from Co2 to Co1, of 2.65 Å in the ac plane, at 2.20 eV. Of 11 candidate hops, 6 were followed to a saddle. As the potential relaxes them, without DFT, the hops that it followed to a saddle cross the crystal along b at 1.49 eV, which fails a check and may be far off. That figure doesn't count as a value. Every barrier, place, length and energy here, but the perfect crystal's, comes from structures that the learned potential relaxed and DFT didn't. Within one search, any second potential only recalculates the energies, with no atom moved, and its figures aren't given here.", "The remaining notes are on the crystal's structure and ground state.", "Learned potentials relaxed some other structures of this formula and put them higher, and DFT didn't calculate them, so one may still be lower."]}, "run_times": {"this_calculation": ["The learned potential PET-OMat, relaxations and nudged elastic bands for a vacancy's hops (47 atoms, at least 6 paths, minima and saddles relaxed again with 287 atoms): 1.9 min on 16 vCPUs (AMD EPYC)."]}}